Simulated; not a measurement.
{"formula": "SrS", "space_group": "Fm-3m", "property": "point defect", "of": {"defect": "Ba on Sr's site"}, "method": {"name": "r²SCAN+rVV10 supercell at one k-point, searched from several starting structures in PBEsol, corrected for its size, and set against HSE06's band edges", "program": "VASP 6.6.1, with our DFT code for the band edges and the permittivity, and pydefect 0.10.1 for the correction", "known_error": "This sort of defect wasn't checked systematically, but donors' levels deeper than 0.1 eV were 0.4 eV from measured ones on average, and anion vacancies' 0.6 eV; formation energies were 0.5 eV off for Schottky and Frenkel pairs, nearly all in halides, and a like calculation of neutral oxygen vacancies was 0.8 eV off."}, "notes": ["Charges from +2 to −2 were calculated, in a supercell of 54 atoms whose images lie 12.8 Å apart. There, at one mean-value k-point, away from Γ, VASP relaxed 16 defect structures with PBEsol, and then, with r²SCAN+rVV10, the best at each charge that the defect held. A relaxation stops, often at its first step in the second functional, once it is predicted to gain under 4 meV more in the first or 8 meV in the second, and that gain is counted. One that runs out of steps may have up to 50 meV left. The size correction (after Kumagai and Oba) uses a static permittivity of 10.2.", "An electron that might trap itself beside it wasn't sought. Only the nearest neighbours are listed, so longer bonds may be left out. HSE06 often makes so wide a gap too narrow, by a few tenths of an eV or, in the widest, by over 2 eV, so levels may lie further from one edge or both than is given, and one just inside the true gap may be missed. The edges' error also passes into the formation energies of charged states, and of those with a shallow or localised carrier.", "The remaining notes are on the crystal's structure and ground state.", "The gap in r²SCAN+rVV10 is typically 20 to 30% too narrow, by our tests."], "caution": "Some of these results are doubtful; see the notes after them.", "values": {"host_band_gap_eV": 3.45, "stable_charges": [0], "transition_levels": [], "formation_energy_with_fermi_level_at_valence_band_top_eV": {"0": 0.32}, "formation_energy_with_fermi_level_in_mid_gap_eV": 0.32, "growth_for_these_energies": {"favours_the_defect": "most", "chemical_potentials_from_elements_at_0_K_eV": {"Ba": 0.0, "Sr": -0.08}, "in_equilibrium_with": ["solid BaS from the Materials Project"]}}, "structure": {"cell": {"a": 6.016}, "sites": [["Sr", "4a", 0, 0, 0], ["S", "4b", 0.5, 0.5, 0.5]], "relaxed_in": "r²SCAN+rVV10", "starting_structure": "a measured one from the Crystallography Open Database"}, "ground_state": {"method": "r²SCAN+rVV10", "program": "our DFT code", "energy_above_hull_meV_per_atom": 0, "magnetic_order": "none"}, "notes_on_the_results": {"notes": ["Aligned by the mean electrostatic potential, HSE06's valence-band top lies 0.40 eV below r²SCAN+rVV10's, and its conduction-band bottom 0.22 eV above r²SCAN+rVV10's, whose gap is 2.82 eV with the supercell's settings. Unless it is said below, a deep level stays put while those edges move, so its depth changes by that edge's shift.", "The defect is neutral at every Fermi level, with no level in the gap.", "At a charge of 0, it has 6 S at 3.09 Å, where Sr had 6 S at 3.01 Å.", "With the Fermi level at the valence-band top, the formation energy is 1.78 eV at a charge of +2. By these runs that charge is never stable, and in a larger cell the defect may not keep it."]}, "run_times": {"this_property": ["Our DFT code, r²SCAN single point, 2 runs (2 atoms): 4 s (9×9×9 k-mesh) and 6 s (6×6×6 k-mesh) on 4 vCPUs (AMD EPYC).", "Our DFT code, r²SCAN single point with band energies, 3 runs (2 atoms): from 4 s (6×6×6 k-mesh, bands at 46 k-points) to 4 s (7×7×7 k-mesh, bands at 4 k-points) on 4 vCPUs (AMD EPYC), summing to 12 s.", "Our DFT code, HSE06 single point (2 atoms, 6×6×6 k-mesh): 4 s on 16 vCPUs (AMD EPYC).", "Our DFT code, r²SCAN DFPT Γ-point phonons, permittivity and Born charges with their ground state (2 atoms, 6×6×6 k-mesh, further k-points of its own for the field's response): 7 s on 4 vCPUs (AMD EPYC).", "pydefect, finite-size charge corrections, 15 runs: 2 to 4 s each on 4 vCPUs (AMD EPYC), summing to 44 s.", "Its runs, timed or not, include those on the perfect crystal, and any on an element, but not those behind its hull of competing phases."]}}